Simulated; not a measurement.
{"formula": "CsCeCl4", "space_group": "Cmcm", "property": "refractive index and optical absorption", "method": {"name": "r²SCAN+U by independent particles, moved to HSE06's gap, without excitons, local fields, phonons or spin–orbit coupling", "program": "dft", "known_error": "We have no test on magnets, and in our tests on 54 other crystals with direct gaps over 1.2 eV, it missed the refractive index measured below the gap by 3% on average."}, "notes": ["Spin–orbit coupling, which is left out, splits a partly filled f shell, and may change the gap and this spectrum markedly.", "The onsets share the error of HSE06's gap. We have no test on such magnets, and in our tests on 44 magnetic insulators of 3d metals HSE06 missed the measured gap by 0.7 eV on average.", "The remaining notes are on the crystal's structure and ground state.", "In our tests on UO₂, CeO₂ and CeF₃, the gap in r²SCAN+U was about 1 to 3 eV too narrow (against the measured gaps in Chen and Kaltsoyannis, J. Phys. Chem. C 126, 11426, 2022; Lukens et al., Chemical Science, 2023; and Itoh et al., Journal of Luminescence, 2009).", "r²SCAN+U can choose the wrong magnetic order, or give one to a crystal that really has none."], "caution": "Some of these results are doubtful; see the notes after them.", "values": {"refractive_index_at_long_wavelengths": 1.55, "electronic_permittivity": 2.4, "refractive_index_at_589_nm": 1.56, "refractive_index_at_589_nm_by_polarisation": {"along a": 1.55, "along b": 1.56, "along c": 1.57}, "birefringence_at_long_wavelengths": 0.017, "birefringence_at_589_nm": 0.018, "abbe_number": 56, "onset_of_direct_absorption_at_1_per_μm_eV": 6.05, "onset_above_band_gap_eV": 1.29, "onset_of_direct_absorption_at_10_per_μm_eV": 7.56, "direct_absorption_at_589_nm_per_μm": 0, "efficiency_of_an_ideal_solar_cell_0.5_μm_thick_by_direct_absorption_percent": 0.0}, "structure": {"cell": {"a": 5.627, "b": 21.083, "c": 7.963}, "sites": [["Cs", "4c", 0, 0.327, 0.25], ["Ce", "4c", 0, 0.0942, 0.25], ["Cl", "4a", 0, 0, 0], ["Cl", "4c", 0, 0.5911, 0.25], ["Cl", "8f", 0, 0.1835, 0.0097]], "relaxed_in": "r²SCAN+U (U = 1 eV on Ce)", "starting_structure": "a calculated one from the Alexandria database"}, "ground_state": {"method": "r²SCAN+U", "program": "dft", "energy_above_hull_meV_per_atom": 53, "magnetic_order": "antiferromagnetic"}, "notes_on_the_results": {"notes": ["Every transition is moved up by 2.63 eV, which makes the least direct gap 4.76 eV, as in HSE06. That is also its band gap.", "The transition across r²SCAN+U's least direct gap is forbidden or nearly so: its Kane energy 2|p|²/m is under 0.01 eV. No transition at that point up to 3.0 eV higher has a mean Kane energy of 1 eV.", "Direct absorption that is under 1 per μm, but can still matter in a thick piece, begins at the least direct gap of 4.76 eV.", "Some polarisation reaches 1 per μm at 5.62 eV, and each has done so by 6.24 eV. But they don't all reach it at once until 6.42 eV. By axis, it is first reached at 6.24 eV along a, 5.62 eV along b and 5.99 eV along c.", "Up to 12 eV, the mean ε₂, smoothed by 0.1 eV, has peaks of 0.95 at 7.8 eV, 2.7 at 8.8 eV, 3.7 at 10.6 eV and 3.1 at 11.8 eV.", "The shift exceeds the gap that it corrects, so the strength of the absorption near the edge is uncertain. Where that absorption is strong, the index is uncertain too, even at long wavelengths. In a magnet one shift for all transitions is crude, and those within an ion's own shell, which colour many such crystals, are missing. r²SCAN+U misplaces the f levels of Ce, so the transitions from or to them are unreliable."]}, "run_times": {"this_property": ["HSE06 single point with band energies (24 atoms, 8 k-points, bands at 5 k-points, spin-polarised): 10 min on 32 vCPUs (Intel Xeon).", "r²SCAN+U single point with independent-particle optics, 2 runs (24 atoms, 72 k-points, spin-polarised): 4.1 min (1 k-point for the optics, 100 empty bands) and 96 min (205 empty bands, k·p interpolation between the k-points) on 16 vCPUs (Intel Xeon).", "Together these used 32 vCPU-hours."]}}